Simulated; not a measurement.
{"formula": "AgCrSe2", "space_group": "P6_3/mmc", "property": "altermagnetism and spin splitting", "method": {"name": "r²SCAN", "program": "dft", "known_error": "Its classing of a given order agreed with a second analysis for all 137 antiferromagnets in our tests, and r²SCAN overstated the largest splitting by 40% in the one metal that we set against photoemission (Yang et al., arXiv:2405.12575)."}, "notes": ["The remaining notes are on the crystal's structure and ground state.", "The crystal lies 11 meV per atom above another structure of this formula, a measured one (COD 9012117) in space group R3m.", "r²SCAN can choose the wrong magnetic order, or give one to a crystal that really has none."], "caution": "The crystal's structure or ground state is in some doubt; see the notes after the results.", "structure": {"cell": {"a": 3.714, "c": 15.273}, "sites": [["Ag", "2c", "1/3", "2/3", 0.25], ["Cr", "2a", 0, 0, 0], ["Se", "4f", "1/3", "2/3", 0.0879]], "relaxed_in": "r²SCAN", "starting_structure": "a calculated one from the Alexandria database"}, "values": {"is_altermagnet": true, "largest_spin_moment_within_a_sphere_μB": 2.9, "wave_type": "g", "mean_splitting_in_the_top_1_eV_of_filled_states_eV": 0.005, "mean_splitting_in_the_bottom_1_eV_of_empty_states_eV": 0.037, "largest_splitting_in_those_filled_states_eV": 0.023, "is_clearly_below_other_sorts_of_order": true, "best_other_order_less_best_altermagnet_meV_per_magnetic_atom": 1.6}, "measured": ["Measured on AgCrSe2 (hexagonal delafossite-type, polar R3m): ordered moment 2.53 μB (for Cr, 1.5 K, neutron powder diffraction)."], "ground_state": {"method": "r²SCAN", "program": "dft", "energy_above_hull_meV_per_atom": 11, "magnetic_order": "antiferromagnetic"}, "notes_on_the_results": {"notes": ["In the calculated order, spins are parallel out to 7.43 Å, and opposed in all of the Cr–Cr pairs at 7.64 Å and in all at 8.49 Å. The real crystal's pattern can be another.", "It is an altermagnet, of g-wave type. No translation or inversion takes one spin's atoms to the other's, but a sixfold screw rotation does. So the two spins' bands are split, with a sign that changes across four surfaces through Γ. Of the orders that were searched, the best that isn't an altermagnet lies 1.6 meV per Cr higher. That compares the best order of each sort on the structure and k-points of the search's rougher runs, and so leaves out what each gains by relaxing. The two oppose about the same shares of the near pairs of spins, so a list of orders by those shares may show them as one. An order that alternates from cell to cell is no altermagnet. For each of the 3 distinct ways to double the cell, the one that is most like this order was also run, with no atom moved from this order's own relaxed structure. The lowest of those, which alternates across the (001) planes, lies 1.6 meV per Cr higher. The energy that is given for the best other order counts the lowest of the doubled cells too.", "The splittings leave out spin–orbit coupling, and are between each band and the same band of the other spin at its k-point. A mean splitting is over a mesh of 1,009 k-points that is skewed to keep off the planes where symmetry allows no splitting. The largest splitting found in the top 1 eV of the filled states is 0.023 eV, between −0.70 and −0.68 eV from the valence top, at a point near k = (0.13, 0.02, 0.28). Bands are paired in order of energy, which understates a splitting where they cross. Here k is in the reciprocal axes of the conventional cell.", "The remaining notes are on the crystal's structure and ground state.", "Without a U, the gap in r²SCAN of a compound with moments on an open d shell can be several times too narrow."]}, "run_times": {"this_property": ["r²SCAN single point with band energies (8 atoms, 300 k-points, bands at 504 k-points, spin-polarised): 23 s on 16 vCPUs (Intel Xeon).", "r²SCAN single point, 4 runs (spin-polarised): from 19 s (8 atoms, 128 k-points) to 1.9 min (16 atoms, 64 k-points) on 4 vCPUs (Intel Xeon), summing to 4.5 min.", "Together these used 24 vCPU-minutes."]}}